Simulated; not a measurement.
{"formula": "Cs3Am2Cl8", "space_group": "P-1", "property": "electric field gradients and quadrupole couplings", "method": {"name": "r²SCAN+rVV10", "program": "dft", "known_error": "In our tests on 74 crystals, none a known magnet or with a U, 83 quadrupole couplings lay typically 10% from the measured ones, but small ones can be far off, and in four salts with nearly degenerate d orbitals Fe's Mössbauer splittings were mostly 1.6 to 3 times too large."}, "notes": ["The gradients are for atoms at rest. Vzz is the tensor's principal value of largest size. A coupling is the size of eQVzz/h, for the isotope's tabulated quadrupole moment Q (Stone, IAEA, INDC(NDS)-0833, 2021). A site's number counts its element's sites in the structure's order.", "Spin–orbit coupling is left out, which can move the gradients at and beside Am. In our tests it moved some heavy elements' by next to nothing, and Bi's in Bi₂Se₃ by over half.", "The gradients are those of the magnetic state, whose order, uneven filling of the orbitals or slight distortion can give a site a gradient or an asymmetry that the structure's symmetry forbids. Where it makes a site's atoms differ, the largest is given. An NQR line leaves out the hyperfine field of that order, which would split it.", "The remaining notes are on the crystal's structure and ground state.", "Nearly all the compounds of Am from which the hull is built are copies of like elements' compounds, so a missing competing phase is likelier than usual.", "A partly filled 5f shell has several states in r²SCAN, and a calculation can end in one that is up to 0.1 eV per atom above the lowest, with another gap and another ranking of the magnetic orders. In our tests, r²SCAN's volumes for metals with moments on americium ran from 4 to 15% too large. In our tests against measurement, r²SCAN bound trivalent americium too weakly, by about 0.8 eV for each Am atom, and tetravalent by 0.4. So it can make americium divalent where it really isn't.", "The ground state's moments on americium are the spins alone, without the orbital moments that spin–orbit coupling brings. In trivalent americium, the usual kind, the orbital moment cancels the spin, so americium may really have no moment.", "DFT can miss strong correlation in the 5f bands of americium, so the real states at the Fermi level may be quite different.", "Without a U, r²SCAN+rVV10 can turn an insulating oxide or halide with moments into a metal.", "r²SCAN+rVV10 can give a metal moments that are too large, or that the real one lacks, and can choose the wrong order."], "caution": "Some of these results are doubtful; see the notes after them.", "structure": {"cell": {"a": 7.42, "b": 7.174, "c": 9.963, "alpha": 112.42, "beta": 91.63, "gamma": 109.46}, "sites": [["Cs", "1a", 0, 0, 0], ["Cs", "2i", 0.3983, 0.7586, 0.1741], ["Am", "2i", 0.2477, 0.484, 0.6071], ["Cl", "2i", 0.0614, 0.7744, 0.6365], ["Cl", "2i", 0.0864, 0.3504, 0.8158], ["Cl", "2i", 0.4735, 0.2396, 0.4976], ["Cl", "2i", 0.5397, 0.7449, 0.8517]], "relaxed_in": "r²SCAN+rVV10", "starting_structure": "a guess, made by putting other elements into another crystal's structure, with its cell estimated from like compounds, by learned potentials and a fit to DFT's volumes"}, "values": {"sites": {"Cs1": {"Vzz_1e21_V_per_m2": 9.39, "asymmetry": 0.51, "isotope": "133Cs", "quadrupole_coupling_size_MHz": 0.779, "highest_NQR_line_MHz": 0.162}, "Cs2": {"Vzz_1e21_V_per_m2": -5.77, "asymmetry": 0.22, "isotope": "133Cs", "quadrupole_coupling_size_MHz": 0.479, "highest_NQR_line_MHz": 0.102}, "Am": {"Vzz_1e21_V_per_m2": null}, "Cl1": {"Vzz_1e21_V_per_m2": -2.59, "asymmetry": 0.8, "Vzz_axis": "at 90° to its shortest bond (to Am)", "isotope": "35Cl", "quadrupole_coupling_size_MHz": 5.12, "highest_NQR_line_MHz": 2.82}, "Cl2": {"Vzz_1e21_V_per_m2": 2.76, "asymmetry": 0.76, "Vzz_axis": "towards a neighbouring Am", "isotope": "35Cl", "quadrupole_coupling_size_MHz": 5.46, "highest_NQR_line_MHz": 2.98}, "Cl3": {"Vzz_1e21_V_per_m2": 2.93, "asymmetry": 0.83, "Vzz_axis": "at 40° to its shortest bond (to Am)", "isotope": "35Cl", "quadrupole_coupling_size_MHz": 5.8, "highest_NQR_line_MHz": 3.21}, "Cl4": {"Vzz_1e21_V_per_m2": -3.39, "asymmetry": 0.74, "Vzz_axis": "at 89° to its shortest bond (to Am)", "isotope": "35Cl", "quadrupole_coupling_size_MHz": 6.7, "highest_NQR_line_MHz": 3.64}}}, "ground_state": {"method": "r²SCAN+rVV10", "program": "dft", "energy_above_hull_meV_per_atom": 35, "magnetic_order": "ferromagnetic", "kind_of_order_is_decided_in_this_method": false}, "notes_on_the_results": {"notes": ["In 10²¹ V/m², Vzz comes out as +11.4 (asymmetry 0.62) at Am. That isn't given as a value, since the f shell may be partly filled, and this calculation can't be relied on for which of its orbitals are filled.", "By Löwdin's projections, Cl2's p orbital along the axis of Vzz holds 1.78 electrons, and the two across it 1.84 each on average; Cl3's p orbital along the axis of Vzz holds 1.77 electrons, and the two across it 1.81 each on average; Cl4's p orbital along the axis of Vzz holds 1.84 electrons, and the two across it 1.80 each on average. These counts move charge from anions to cations, so they compare only between sites with like neighbours, and to about 0.03 electron. In our tests an imbalance of under 0.2 electron followed the gradient poorly.", "At Cs1 and Cs2, a coarser mesh of k-points may change the gradient by up to a quarter, or by 0.04 × 10²¹ V/m² where it is small.", "Where the asymmetry is near 1, Vzz's sign and axis say little.", "The remaining notes are on the crystal's structure and ground state.", "The crystal's relaxation moved far from the starting structure.", "The magnetic order is undecided, since the lowest states are too close to rank with confidence.", "Spin–orbit coupling takes the ground state's density of states at the Fermi level from 0.57 to 0.69 per eV per atom."]}, "run_times": {"this_property": ["r²SCAN+rVV10 single point with electric field gradients, 2 runs (13 atoms, spin-polarised): 4.0 min (224 k-points) and 5.0 min (432 k-points) on 16 vCPUs (Intel Xeon).", "r²SCAN+rVV10 single point (13 atoms, 224 k-points, spin-polarised): 5.2 min on 16 vCPUs (Intel Xeon).", "Together these used 3.8 vCPU-hours."]}}